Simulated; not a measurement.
{"formula": "CdSnSbP", "space_group": "Cc", "property": "point defect", "of": {"defect": "O on P's site"}, "method": {"name": "HSE06 supercell at one k-point, with the atoms held where r²SCAN+rVV10 left them after a search in PBEsol, and corrected for its size", "program": "VASP 6.6.1, with our DFT code for the band gap and the permittivities, our DFT code for the step to the valence-band top, and pydefect 0.10.1 for the correction", "known_error": "Twenty donors' levels were 0.13 eV from measured ones on average, but the eight deeper than 0.1 eV were 0.3 off and the worst 1.2. Any check of this hybrid's levels against measurement, here or in the notes, used r²SCAN's step from the supercell's highest filled level to the valence-band top. None was repeated with the hybrid's own step, which is used here. That step is calculated in our DFT code, and is taken to be the same in VASP."}, "notes": ["Charges from +1 to −1 were calculated, in a supercell of 48 atoms whose images lie 11.5 Å apart. There, at one mean-value k-point, away from Γ, VASP relaxed twelve defect structures with PBEsol, and then, with r²SCAN+rVV10, the best at each charge that the defect held. A relaxation stops, often at its first step in the second functional, once it is predicted to gain under 4 meV more in the first or 8 meV in the second, and that gain is counted. One that runs out of steps may have up to 50 meV left. The size correction (after Kumagai and Oba) uses a static permittivity of 13.7 to 14.7 by axis, from our DFT code's perturbation theory with r²SCAN. That functional gives this crystal a direct gap of only 0.31 eV, so the permittivity is a rough one, from a coarse k-mesh that avoids the points of high symmetry.", "Only the nearest neighbours are listed, so longer bonds may be left out."], "caution": "The crystal's structure or ground state is in some doubt; see the notes after the results.", "structure": {"cell": {"a": 8.801, "b": 8.81, "c": 7.432, "beta": 125.24}, "sites": [["Cd", "4a", 0, 0.1485, 0], ["Sn", "4a", 0.0355, 0.3877, 0.5012], ["Sb", "4a", 0.1457, 0.121, 0.7504], ["P", "4a", 0.1446, 0.3806, 0.251]], "relaxed_in": "r²SCAN+rVV10", "starting_structure": "a calculated one from the Open Quantum Materials Database"}, "values": {"host_band_gap_eV": 0.59, "stable_charges": [1, -1], "transition_levels": [{"charges": "+1/-1", "above_valence_band_eV": 0.41, "below_conduction_band_eV": 0.18}]}, "ground_state": {"method": "r²SCAN+rVV10", "program": "our DFT code", "energy_above_hull_meV_per_atom": 20, "magnetic_order": "none"}, "notes_on_the_results": {"notes": ["VASP then ran HSE06 on three of the defect's structures and on the perfect cell, with the atoms held. Those are the states that were stable in r²SCAN or might become so, and the hybrid hasn't tested any other charge. The valence-band top is the perfect cell's highest level, moved by HSE06's own step from its k-point to the true top, and the gap of 0.6 eV is HSE06's by our DFT code. These values leave out spin–orbit coupling, which narrows the ground state's gap by 0.07 eV. The step from the perfect cell's highest filled level to the valence-band top is 0.38 eV, by two HSE06 runs in our DFT code on r²SCAN+rVV10's structures: the perfect supercell at its one k-point, and the crystal's own cell on a k-mesh. Having only one k-point shifts that level, usually downwards through the exact exchange, and counting the step from it cancels that error.", "As the Fermi level rises through the gap, the defect's charge goes from +1 to −1. (+1/−1) lies 0.41 eV above the valence-band top and 0.18 eV below the conduction-band bottom. It takes more than one electron at once (negative U), and there the charge 0 lies 0.14 eV higher.", "Counting from the valence-band top, the study from r²SCAN+rVV10's energies, in the same gap, has (+1/−1) at 0.33 eV.", "At a charge of +1, it has 2 Sn at 2.13 Å and 1 Cd at 2.38 Å, where P had 2 Sn at 2.54 Å and 2 Cd at 2.56 Å (of which 1 Cd is now 3.23 Å away), and lies 0.4 Å off the site. At a charge of −1, it has 1 Sn at 2.02 Å and 2 Cd at 2.24 to 2.32 Å, where P had 2 Sn at 2.54 Å and 2 Cd at 2.56 Å (of which 1 Sn is now 2.88 Å away), and lies 0.7 Å off the site.", "The remaining notes are on the crystal's structure and ground state.", "In r²SCAN+rVV10, a gap as narrow as this crystal's is often half the real one, or less."]}, "run_times": {"this_property": ["Our DFT code, r²SCAN single point, 2 runs (8 atoms): 9 s (36 k-points) and 16 s (180 k-points) on 4 vCPUs (Intel Xeon 6975P-C).", "Our DFT code, r²SCAN single point with band energies, 5 runs (8 atoms): from 8 s (100 k-points, bands at 1 k-point) to 52 s (100 k-points, bands at 177 k-points) on 4 vCPUs, summing to 1.8 min.", "Our DFT code, HSE06 single point with band energies (8 atoms, 75 k-points, bands at 4 k-points): 2.3 min on 16 vCPUs (AMD EPYC).", "Our DFT code, r²SCAN DFPT permittivity and Born charges with their ground state (8 atoms, 32 k-points): 2.9 min on 4 vCPUs (AMD EPYC 9R45).", "Our DFT code, r²SCAN DFPT Γ-point phonons with their ground state (8 atoms, 32 k-points): 21 min on 4 vCPUs (AMD EPYC 9R45).", "pydefect, finite-size charge corrections, 14 runs: 2 to 3 s each on 4 vCPUs, summing to 35 s.", "Our DFT code, HSE06 single point of the perfect supercell for the step to the valence-band top (48 atoms, 1 k-point): 17 s on 16 vCPUs (Intel Xeon).", "Our DFT code, HSE06 single point with band edges for the step to the valence-band top (8 atoms, 100 k-points): 10 s on 16 vCPUs (Intel Xeon).", "Its runs, timed or not, include those on the perfect crystal, and the semilocal search for the defect's structures."]}}